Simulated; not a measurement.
{"formula": "TaGaAl", "space_group": "Cmcm", "property": "plasma frequency and Fermi velocity", "method": {"name": "r²SCAN", "program": "The DFT code and BoltzTraP2 26.3.1", "known_error": "In our tests on 28 metals, its plasma frequencies missed the measured ones by 13% in the median and were mostly too high, most of all in the magnets Fe and FeSn, at 1.7 and 2.6 times the measured."}, "notes": ["BoltzTraP2 interpolated the bands from 904 irreducible k-points. The sums over the Fermi surface are at 300 K, without spin–orbit coupling. The plasma frequency is Drude's, unscreened. All electrons are taken to have one mean free path λ, which isn't calculated. Correlations that make electrons heavier are left out."], "structure": {"cell": {"a": 3.858, "b": 13.372, "c": 3.731}, "sites": [["Ta", "4c", 0, 0.0881, 0.25], ["Ga", "4c", 0, 0.4259, 0.25], ["Al", "4c", 0, 0.7499, 0.25]], "relaxed_in": "r²SCAN", "starting_structure": "a calculated one from the Alexandria database"}, "values": {"plasma_frequency_eV": 4.6, "rms_fermi_velocity_1e5_m_per_s": 6.78, "resistivity_times_mean_free_path_1e-16_ohm_m2": 16.5, "lowest_plasma_frequency_eV": 3.75, "highest_plasma_frequency_eV": 5.76, "resistivity_times_mean_free_path_along_best_axis_1e-16_ohm_m2": 10.6, "resistivity_times_mean_free_path_along_worst_axis_1e-16_ohm_m2": 25.4}, "ground_state": {"method": "r²SCAN", "program": "dft", "energy_above_hull_meV_per_atom": 66, "magnetic_order": "none"}, "notes_on_the_results": {"notes": ["The plasma frequency is 5.76 eV along c, 4.01 along a and 3.75 along b, with a root mean square of 4.60. On their own k-mesh, these sums have 0.28 states per eV and atom at the Fermi level.", "The resistivity times λ is 10.6 × 10⁻¹⁶ Ω m² along c, 20.5 along a and 25.4 along b, with a harmonic mean of 16.5."]}, "run_times": {"this_property": ["r²SCAN single point with band energies, 3 runs (6 atoms, 448 k-points): from 10 s (bands at 138 k-points) to 18 s (bands at 320 k-points) on 4 vCPUs (AMD EPYC), summing to 46 s.", "r²SCAN single point with band energies, 2 runs (6 atoms, 448 k-points): 8 s (bands at 364 k-points) and 9 s (bands at 904 k-points) on 16 vCPUs (AMD EPYC).", "BoltzTraP2, band interpolation and Boltzmann transport, 3 runs (6 atoms, 4 bands): from 6 s (138 irreducible k-points) to 8 s (904 irreducible k-points) on 4 vCPUs (Intel Xeon), summing to 21 s.", "Together these used 9.0 vCPU-minutes."]}}